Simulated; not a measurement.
{"formula": "BaVSi2O7", "space_group": "Cmcm", "property": "magnetic ground state among collinear orders", "method": {"name": "r²SCAN+U (U = 1 eV on V)", "program": "dft", "known_error": "On oxides and halides with a U in our tests, it told rightly whether a magnet has a net moment or is an antiferromagnet in 158 of 184, missed measured ordered moments by 0.3 μB on average, and gave an order to 10 of 11 that really have none. Its competing phases and elements may have used one too. Put on one zero, their energies agreed within 0.13 meV per atom in nine of ten, but about one magnetic run in fifty ended in another state."}, "notes": ["The moments are spins alone, and a site's is that within a sphere whose radius is about 0.4 of its atom's shortest bond.", "A label such as O2 counts that element's sites, in the structure's order.", "The crystal's relaxation began in space group Ama2 with 22 atoms in the primitive cell, and ended within 0.03 Å of the higher symmetry of space group Cmcm.", "A U can give moments to a compound with one d electron that really has none, as it does the metal SrVO₃, and VO₂, whose ions really pair."], "caution": "Some of these results are doubtful; see the notes after them.", "structure": {"cell": {"a": 5.357, "b": 15.298, "c": 7.099}, "sites": [["Ba", "4c", 0, 0.2933, 0.25], ["V", "4c", 0, 0.6047, 0.25], ["Si", "8f", 0, 0.1038, 0.5237], ["O", "4a", 0, 0, 0], ["O", "4c", 0, 0.5003, 0.25], ["O", "4c", 0, 0.869, 0.25], ["O", "16h", 0.2498, 0.1472, 0.0624]], "relaxed_in": "r²SCAN+U (U = 1 eV on V)", "starting_structure": "a calculated one from the Materials Project"}, "values": {"magnetic_order": "antiferromagnetic", "kind_of_order_is_decided_in_this_method": true, "net_moment_μB_per_formula_unit": 0.0, "site_moments_μB": {"V": [0.71, -0.71], "O2": [0.11, -0.11]}, "list_of_orders": [{"order": "the ground state's order (spins opposed in all of the V–V pairs at 4.78 Å, all at 5.36 Å and half at 6.29 Å)", "energy_meV_per_magnetic_atom": -1.6}, {"order": "spins opposed in half of the V–V pairs at 4.78 Å, all at 5.36 Å and half at 6.29 Å", "energy_meV_per_magnetic_atom": -1.6}, {"order": "spins opposed in none of the V–V pairs at 4.78 Å, all at 5.36 Å and half at 6.29 Å", "energy_meV_per_magnetic_atom": -1.5}, {"order": "spins opposed in all of the V–V pairs at 4.78 Å, none at 5.36 Å and all at 6.29 Å", "energy_meV_per_magnetic_atom": 0.0}, {"order": "parallel spins", "energy_meV_per_magnetic_atom": 0}]}, "ground_state": {"method": "r²SCAN+U", "program": "dft", "energy_above_hull_meV_per_atom": 0}, "notes_on_the_results": {"notes": ["By their coarse meshes of k-points, the list's energies can be several meV off.", "Spins are opposed in all of the V–V pairs at 4.78 Å and in all at 5.36 Å. The spins form (110) layers 1.1 to 4.0 Å apart, two up and two down.", "This is the lowest state found from nine collinear starts. The list's distances and energies, per V, are from rougher runs with fewer k-points, on the structure relaxed from parallel spins. With the two compared states relaxed and with the full k-points, this state lies 1.6 meV per V below parallel spins. The list leaves out further states, from 0.0 up.", "The electrons with a U may settle in several states, and this is the lowest that a search found in this cell."]}}